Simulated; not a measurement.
{"formula": "Rb4PoS", "space_group": "R-3m", "property": "spin–orbit splittings at the band edges", "method": {"name": "r²SCAN with spin–orbit coupling", "program": "dft", "known_error": "In our tests on 11 semiconductors with no atom heavier than tellurium, r²SCAN's split-off energies were typically 5% under the measured ones (in Carrier and Wei, arXiv:cond-mat/0403409), while its gaps are usually too narrow, and its spin splittings have had only one test against measurement (Sakano et al., arXiv:1205.3005)."}, "notes": ["The bands, and so the gap, were made self-consistent with spin–orbit coupling, with no atom moved.", "The crystal has an inversion, which with time reversal keeps every level twofold, so no band's spins are split.", "The remaining notes are on the crystal's structure and ground state.", "Nearly all the compounds of Po from which the hull is built are copies of like elements' compounds, so a missing competing phase is likelier than usual.", "Without spin–orbit coupling, the gap in r²SCAN+rVV10 of a compound of Pb, Bi or Po can be far wider than the real one, as it is in PbTe and Bi₂Te₃.", "With spin–orbit coupling a gap in r²SCAN+rVV10 is usually too narrow, so it needn't be nearer the real one than the gap without."], "values": {"r²SCAN_gap_without_the_coupling_eV": 1.85, "r²SCAN_gap_with_the_coupling_eV": 1.38, "valence_top_at": "Γ", "conduction_bottom_at": "Γ", "valence_spin_splitting_meV": 0, "valence_spin_splitting_coefficient_α_eV_Å": 0, "conduction_spin_splitting_meV": 0, "conduction_spin_splitting_coefficient_α_eV_Å": 0}, "structure": {"cell": {"a": 5.781, "c": 28.379}, "sites": [["Rb", "6c", 0, 0, 0.1329], ["Rb", "6c", 0, 0, 0.3836], ["Po", "3a", 0, 0, 0], ["S", "3b", 0, 0, 0.5]], "relaxed_in": "r²SCAN+rVV10", "starting_structure": "a guess, made by putting other elements into another crystal's structure, with its cell estimated from like compounds, by learned potentials and a fit to DFT's volumes"}, "ground_state": {"method": "r²SCAN+rVV10", "program": "dft", "energy_above_hull_meV_per_atom": 30, "magnetic_order": "none"}, "notes_on_the_results": {"notes": ["Without the coupling, neither edge is a threefold level that lies clear of the other bands, so no split-off energy is given."]}, "run_times": {"this_property": ["r²SCAN single point, 2 runs (6 atoms): 7 s (32 k-points) and 18 s (196 k-points) on 4 vCPUs (Intel Xeon).", "r²SCAN single point with band energies, 2 runs (6 atoms, 32 k-points): 12 s (bands at 19 k-points) and 16 s (bands at 40 k-points) on 4 vCPUs (Intel Xeon).", "r²SCAN+SOC single point with band energies (6 atoms, 32 k-points, with a search for the band edges over many further k-points): 38 s on 16 vCPUs (Intel Xeon).", "Together these used 14 vCPU-minutes."]}}